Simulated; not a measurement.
{"property": "binding of a point defect to a dislocation", "host": "InP", "host_structure": "zinc-blende", "dislocation": "30° Shockley partial", "burgers_vector": "1/6⟨112⟩, 2.41 Å long", "line": "⟨110⟩", "glide_plane": "{111}", "core": "P core", "form": "glide set, with its core atoms paired along the line", "defect": "Al in place of In", "series": ["Substitutes for In, and its vacancy, at the 30° Shockley partial (P core) in InP, by defect", "Al in place of In at the dislocations of InP, by dislocation"], "definition": "The defect's energy in the perfect crystal less that at its best place found at the core, each over the same cell without it, so that a positive value means attraction. The defect is defined by the atoms added and removed, and may take any shape. The main value has the Fermi level at the middle of each method's own gap, and on each side the charge that HSE06 makes stable there, among those found. The cores' own bands keep their filling.", "cell": "A periodic cell of 576 atoms, 16.7 Å long along the line, has two straight dislocations of opposite sign, joined by a ribbon of intrinsic stacking fault. Each lies 20 Å from the nearest other, and the cell was strained to cancel its mean stress, except along the line. The two cores are chemically unlike, and can carry opposite charges, which shifts each one's electrostatic potential. One dislocation takes the defect.", "method": "Plane-wave PAW DFT in our DFT code, at 0 K, with no vibrations or spin–orbit coupling. Every run has a cutoff of 330 eV (the middle of its fade, and below the program's default for many elements) and Gaussian smearing of 0.01 eV. r²SCAN relaxed the structures, at its own lattice. The values in HSE06 and a dielectric-dependent r²SCAN hybrid (10.3% exact exchange, which is 1/ε∞ in r²SCAN) are single points on those. Each supercell's energy follows our DFT code's search for lower electronic states, magnetic ones included. The reference is a perfect supercell of 576 atoms with the same length along the line. Forces are under 0.02 eV/Å, at the k-point (¼, ¼, ¼). Charged cells have Kumagai and Oba's correction, with r²SCAN's static permittivity (a mean of 12.7), and the two cells are aligned by the potential at the atoms farthest from the cores. A charge counts only where our own test finds its carriers bound to the defect, and not spread through the cell or along a core. A carrier that only a hybrid's own relaxation would trap is missed.", "search": "At the core the learned potential PET-MAD made 67 relaxations, from unlike sites and from random leaps. At each charge of the main search another learned potential relaxed 47 starts. DFT relaxed 15 structures: the lowest of those and some sites picked for their strain or bonding, and at other charges its own lowest and some with a bond opened. The perfect crystal was searched likewise, with 3 in DFT.", "known_errors": "This kind of calculation missed its small check against measurements. In Si, r²SCAN binds neutral O 44% and neutral B 90% more strongly than measured, and neutral Au 53% more weakly, though measurements average over sites. A weaker check of sites, mostly against images of nitride alloys, passed with 9 of 10: in eight cases in GaN, AlN and diamond (four from one experiment) r²SCAN puts the solute on the observed side of the core, as its size alone would, and in GaN it picks the dislocation that gathers more Al, but not the one that gathers more Mg. Binding energies in other hosts, and the charge levels, are unchecked. In 15 repeats, a cell with 1.8 times the atoms changed r²SCAN's binding by 0.025 eV (3%) on average, and by up to 0.08 eV (20%) for a charged dopant in GaAs. In 5, a longer line changed it by 0.016 eV (1%) on average. In 29 random cases, two searches from different seeds, one twice as wide and neither with exchanges of atoms, gave main values within 0.05 eV in 25. For a vacancy and an interstitial in SiC they differed by 0.6 and 0.7 eV (19 and 66%). In 6 cases the energy at some charge differed by over 0.1 eV, so the other charges and the levels are less sure. On 67 bindings in 14 semiconductors, r²SCAN in VASP differed by 0.024 eV (2%) on average, and at most by 0.18 eV (43%), for Cu in InP. That leaves out five in which VASP ended in another spin state, and those in which it gave no value. In 58 tests of r²SCAN, PBEsol and RPBE on small cells, these settings gave forces within 0.5% of those at 600 eV with the default cores.", "charge": {"at_the_core": 0, "in_the_perfect_crystal": 0}, "binding_energy_eV": {"r²SCAN": 0.15, "HSE06": 0.15, "dielectric-dependent r²SCAN hybrid": 0.15}, "agreement": "All find attraction. They span 0.00 eV, or 0% of their mean size.", "by_charge": {"+2": {"r²SCAN at the core": "changes the other dislocation's bonds, probably by passing carriers to it", "r²SCAN in the perfect crystal": "leaves holes in a band"}, "0": {"r²SCAN at the core": "4 P at 2.35–2.40 Å, 0.0 μB", "r²SCAN in the perfect crystal": "4 P at 2.40 Å, 0.0 μB", "binding_eV": {"r²SCAN": 0.15, "HSE06": 0.15}}, "−2": {"r²SCAN at the core": "4 P at 2.37–2.41 Å, 0.0 μB, but not stable while the clean core is neutral, so the core itself may hold these carriers", "r²SCAN in the perfect crystal": "leaves electrons in a band"}}, "charge_levels": {"about": "Transitions between the charges that count, in eV above the perfect crystal's valence edge, so with no shallow, hydrogen-like ones. HSE06 has only the charges that r²SCAN makes stable in or near its gap, at the core or in the crystal. The core's are given only within the window in which the clean core stays neutral, as judged by the clean array's bands and by opening a bond to trap two carriers.", "r²SCAN": {"crystal's_gap": 1.03, "in_the_perfect_crystal": "none found", "window": [0.49, 0.99], "at_the_core": "none found", "binding_eV_with_the_Fermi_level_at_the_window's_ends": [0.15, 0.15]}, "HSE06": {"crystal's_gap": 1.36, "in_the_perfect_crystal": "none found", "window": [0.55, 1.29], "at_the_core": "none found", "binding_eV_with_the_Fermi_level_at_the_window's_ends": [0.15, 0.15]}}, "by_place": {"about": "r²SCAN's binding at each unlike place that it relaxed, with the charge 0 there and in the perfect crystal. It leaves out 1 where the defect didn't hold that charge or the other dislocation changed, which may be lower.", "columns": ["x from the core's middle (Å)", "y", "the clean site's volume (% over the crystal's)", "nearest atoms", "binding (eV)"], "rows": [[1.0, -6.4, -2.6, "4 P at 2.35–2.40 Å", 0.15], [5.6, 0.5, -1.6, "4 P at 2.35–2.42 Å", 0.09], [3.4, -3.0, -1.1, "4 P at 2.38–2.41 Å", 0.04], [2.0, 0.5, 0.2, "4 P at 2.37–2.45 Å", 0.0], [-9.3, 10.8, 0.1, "4 P at 2.40–2.41 Å", -0.01, "between the dislocations"], [1.9, 0.5, 9.8, "4 P at 2.39–2.53 Å", -0.24]]}, "structures_in_r²SCAN": {"about": "Of the main states. Atoms are given in Å from the guest, with z along the line, and at the core y normal to {111}. The crystal's nearest neighbours are 2.56 Å apart. A Löwdin charge depends on its basis, and suits only a comparison of the two places.", "clean_core": {"period_ang": 8.35, "in_8.35_ang_of_line": {"rings_of_3_4_5_or_7_atoms": {"5": 3}, "atoms_without_their_four_usual_neighbours": {"P bonded to 3 In and 1 P": 2}}, "shortest_and_longest_bonds_ang": {"In–P": [2.51, 2.68], "P–P": [2.24, 2.24]}, "least_and_greatest_bond_angle_deg": [89, 127]}, "at_the_core": {"ang_from_the_core's_middle": 6.5, "side": "the extra half-plane's (compressed)", "clean_site's_Voronoi_volume_percent_over_the_crystal's": -2.6, "clean_site's_neighbours": {"P": 4}, "electron's_potential_energy_at_the_clean_site_over_the_far_atoms'_eV": 0.01, "nearest_atoms": "4 P at 2.35–2.40 Å", "ang_off_its_site": 0.05, "host_atoms_that_moved_over_0.3_bonds": 0, "Lowdin_charge_e": 0.41, "moment_added_to_the_cell_muB": 0.0, "atoms": ["Al 0.00 0.00 0.00", "P 0.05 2.35 0.00", "P 1.11 -0.70 1.98", "P -2.28 -0.71 0.12", "P 1.11 -0.70 -2.01", "In 1.19 -3.26 2.05", "In 3.54 0.11 1.93", "In -2.40 -3.26 0.09", "In 1.19 -3.26 -2.12", "In -1.24 3.38 -1.92", "In -3.60 0.07 -1.92", "In -1.20 3.38 1.97", "In -0.06 0.16 -4.13", "In -0.05 0.15 4.14", "In 3.54 0.11 -2.22", "In 2.35 3.45 -0.20", "In -3.60 0.08 2.20"]}, "in_the_perfect_crystal": {"nearest_atoms": "4 P at 2.40 Å", "ang_off_its_site": 0.0, "host_atoms_that_moved_over_0.3_bonds": 0, "Lowdin_charge_e": 0.41, "moment_added_to_the_cell_muB": 0.0, "relaxation_volume_from_the_cell's_pressure_ang3": -12.1, "atoms": ["Al 0.00 0.00 0.00", "P 0.00 2.40 0.00", "P -2.27 -0.80 0.00", "P 1.13 -0.80 1.97", "P 1.13 -0.80 -1.97", "In 3.58 0.00 2.06", "In -1.19 3.37 2.07", "In 1.19 -3.37 2.06", "In 3.57 0.00 -2.07", "In -3.58 0.00 2.07", "In -1.19 3.37 -2.07", "In 1.19 -3.37 -2.07", "In 2.38 3.37 0.00", "In -3.57 0.00 -2.07", "In -2.38 -3.37 0.00", "In 0.00 0.00 4.14", "In 0.00 0.00 -4.14"]}}, "run_times": ["r²SCAN relaxation of the host alone in the dipole's cell, with a search for lower electronic states, in our DFT code (576 atoms): 53 s on one H100.", "a search of a defect's sites and shapes, with the learned potential PET-MAD, 2 runs (576 atoms): 209 to 252 s each on 16 vCPUs (AMD EPYC, Intel Xeon).", "r²SCAN relaxation of the defect in the dipole's cell, with a search for lower electronic states, in our DFT code, 15 runs (576 atoms): 48 to 407 s each on one H100.", "relaxations with a learned potential, and not DFT, 6 runs (576 atoms): 2 to 8 s each on one shared H100.", "r²SCAN relaxation of the host after the guest has left, in the dipole's cell, with a search for lower electronic states, in our DFT code (576 atoms): 83 s on one H100.", "HSE06 single point of the defect in the dipole's cell, with a search for lower electronic states, in our DFT code, 2 runs (576 atoms): 123 s each on one H100.", "HSE06 single point of the host alone in the dipole's cell, with a search for lower electronic states, in our DFT code (576 atoms): 116 s on one H100.", "r²SCAN relaxation of carriers that the clean core traps, in the dipole's cell, with a search for lower electronic states, in our DFT code, 2 runs (576 atoms): 64 to 370 s each on one H200.", "HSE06 single point of carriers that the clean core traps, in the dipole's cell, with a search for lower electronic states, in our DFT code (576 atoms): 123 s on one H100.", "dielectric-dependent r²SCAN hybrid single point of the defect in the dipole's cell, with a search for lower electronic states, in our DFT code (576 atoms): 160 s on one H100.", "dielectric-dependent r²SCAN hybrid single point of the host alone in the dipole's cell, with a search for lower electronic states, in our DFT code (576 atoms): 146 s on one H200.", "r²SCAN relaxation of the host alone in the perfect supercell, with a search for lower electronic states, in our DFT code (576 atoms): 46 s on one H100.", "r²SCAN relaxation of the defect in the perfect supercell, with a search for lower electronic states, in our DFT code, 3 runs (576 atoms): 49 to 65 s each on one H100.", "HSE06 single point of the defect in the perfect supercell, with a search for lower electronic states, in our DFT code (576 atoms): 124 s on one H100.", "HSE06 single point of the host alone in the perfect supercell, with a search for lower electronic states, in our DFT code (576 atoms): 111 s on one H200.", "dielectric-dependent r²SCAN hybrid single point of the defect in the perfect supercell, with a search for lower electronic states, in our DFT code (576 atoms): 165 s on one H100.", "dielectric-dependent r²SCAN hybrid single point of the host alone in the perfect supercell, with a search for lower electronic states, in our DFT code (576 atoms): 148 s on one H200."]}